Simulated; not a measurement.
{"formula": "Ge3SiTe4", "space_group": "Pmn2_1", "property": "relaxed structure and formation energy", "method": {"name": "r²SCAN+rVV10", "program": "dft", "known_error": "On compounds with a large volume per atom in our tests, it missed measured formation enthalpies by 0.06 eV per atom and volumes by 1.7% on average. Its competing phases and elements may have used any of our builds. Put on one zero, their energies agreed within 0.13 meV per atom in nine of ten, but about one magnetic run in fifty ended in another state."}, "notes": ["A learned potential took the relaxation's first steps, and DFT finished it. No distortion of lower symmetry was looked for, except any that an order of spins or orbitals brings, so the crystal may be unstable against one.", "The values with spin–orbit coupling rest on a further run, with no atom moved. All the others leave it out.", "The hull is built from a list of measured and predicted phases of these elements, in the same method. Most of those were relaxed by a learned potential and then loosely by DFT, which in a few left the potential's cell as it was.", "A label such as Ge1 counts that element's sites, in the structure's order.", "Our list of phases has no other structure of this formula, so none was compared.", "Its two gaps alone don't show whether spin–orbit coupling has inverted the bands."], "caution": "Some of these results are doubtful; see the notes after them.", "structure": {"cell": {"a": 11.828, "b": 5.929, "c": 5.978}, "sites": [["Ge", "2a", 0, 0.233, 0], ["Ge", "4b", 0.25, 0.2628, 0.4998], ["Si", "2a", 0, 0.7764, 0.4968], ["Te", "2a", 0, 0.244, 0.5379], ["Te", "2a", 0, 0.7507, 0.0476], ["Te", "4b", 0.2465, 0.7504, 0.5385]], "relaxed_in": "r²SCAN+rVV10", "before_relaxation": {"source": "a calculated one from the Alexandria database", "space_group": "Pmn2_1", "cell": {"a": 11.937, "b": 5.991, "c": 6.058}, "sites": [["Ge", "2a", 0, 0.2359, 0], ["Ge", "4b", 0.25, 0.2581, 0.4999], ["Si", "2a", 0, 0.7758, 0.4966], ["Te", "2a", 0, 0.2438, 0.537], ["Te", "2a", 0, 0.7502, 0.0497], ["Te", "4b", 0.2459, 0.7513, 0.5379]]}}, "values": {"formation_energy_eV_per_atom": 0.037, "energy_above_hull_meV_per_atom": 110, "cohesive_energy_eV_per_atom": 3.34, "band_gap_eV": 0.22, "gap_is_direct": false, "least_direct_gap_eV": 0.24, "density_g_per_cm3": 5.99, "volume_Å3_per_atom": 26.2, "magnetic_order": "none", "formation_energy_with_spin_orbit_eV_per_atom": 0.044, "band_gap_with_spin_orbit_eV": 0.13, "least_direct_gap_with_spin_orbit_eV": 0.21, "dimensions_of_bonding": 3, "is_polar": true, "nearest_neighbours_Å": {"Si–Te": 2.69, "Ge–Te": 2.76}, "neighbours": {"Ge1": "6 Te at 2.76 to 3.22 Å [GeTe₆ octahedron, uneven bonds, angles 84 to 97°]", "Ge2": "6 Te at 2.76 to 3.22 Å [GeTe₆ octahedron, uneven bonds, angles 84 to 96°]", "Si": "5 Te at 2.69 to 3.17 Å [1 more Te at 3.30 Å]", "Te1": "4 Ge (1 at 2.76, 2 at 2.97 and 1 at 3.22 Å) and 2 Si at 2.78 and 3.17 Å", "Te2": "1 Si at 2.69 Å and 4 Ge (1 at 2.87, 2 at 2.97 and 1 at 3.08 Å)", "Te3": "5 Ge at 2.76 to 3.22 Å and 1 Si at 2.93 Å"}, "lowest_mixture_of_other_formulas": [{"formula": "GeTe", "space_group": "R-3m", "share_of_atoms": 0.625, "formation_energy_eV_per_atom": -0.069, "structure_is_from": "Alexandria"}, {"formula": "Si2Te3", "space_group": "P1", "share_of_atoms": 0.312, "formation_energy_eV_per_atom": -0.097, "structure_is_from": "our own calculations"}, {"formula": "Ge", "share_of_atoms": 0.062}], "energy_above_that_mixture_meV_per_atom": 110}, "notes_on_the_results": {"notes": ["With a gap as narrow as this crystal's, r²SCAN+rVV10 can put the wrong valley lowest, as it does in Ge.", "Through its 6 Te, Ge1 shares edges with 8 Ge and 2 Si, and corners with 4 Ge (Ge–Te–Ge 169 to 177°) and 4 Si. Through its 6 Te, Ge2 shares edges with 8 Ge and 3 Si, and corners with 6 Ge (Ge–Te–Ge 169 to 177°) and 1 Si. Through its 5 Te, Si shares edges with 8 Ge, and corners with 6 Ge and 2 Si (Si–Te–Si 171°).", "The formation energy is relative to diamond Ge, diamond Si and trigonal Te.", "No moments survive from a start with parallel spins.", "The band gap is indirect, from a point near k = (0.27, 0.37, 0.01) to a point near k = (0, 0.5, 0.47). The least direct gap lies at a point near k = (0, 0.5, 0.45). Here k is in the reciprocal axes of the conventional cell.", "In r²SCAN+rVV10, a gap as narrow as this crystal's is often half the real one, or less."]}, "run_times": {"relaxation_and_ground_state": ["The learned potential PET-MAD, first guess at the structure, which DFT may not use (16 atoms): 20 s on 4 vCPUs (AMD EPYC).", "r²SCAN+rVV10 single point, 3 runs (16 atoms): from 20 s (36 k-points) to 2.6 min (24 k-points, spin-polarised) on 4 vCPUs, summing to 3.6 min.", "r²SCAN+rVV10 relaxation, 2 runs (16 atoms): 55 s (48 k-points, 7 steps) and 2.0 min (100 k-points, 6 steps) on 4 vCPUs.", "r²SCAN+rVV10 single point with band energies, 6 runs (16 atoms, 64 k-points): from 37 s (bands at 7 k-points) to 2.7 min (bands at 96 k-points) on 4 vCPUs, summing to 7.4 min.", "r²SCAN+rVV10+SOC single point with band energies (16 atoms, 36 k-points, bands at 16 k-points): 70 s on 4 vCPUs (AMD EPYC 9R45).", "r²SCAN+rVV10+SOC single point with band energies (16 atoms, 36 k-points, with a search for the band edges over many further k-points): 43 s on 16 vCPUs (AMD EPYC).", "Together these used 73 vCPU-minutes."]}}